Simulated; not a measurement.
{"formula": "Na5ErMo4O16", "space_group": "I4_1/a", "property": "orbital make-up of the electronic states", "method": {"name": "r²SCAN, with Löwdin's projections of the states", "program": "our DFT code", "known_error": "In our tests on 61 crystals, our DFT code and VASP agreed within 0.05 eV on a centre and 1 point on a share nine times in ten, but another choice of orbitals often changes a share by 10 to 60% of itself, and typically moves a centre by 0.1 eV, or by 0.3 for an early metal's d and 0.7 for a metal's p."}, "notes": ["Our DFT code projects the states on free atoms' orbitals, made orthogonal by Löwdin's method, and our own script averages over energy, so counts and shares are approximate.", "A shell's centre is the mean energy of the middle 80% of its filled states, over all its element's atoms, and its marks are the means around their 10% and 90% points. Its count includes its share of the bonds, so a formally empty shell has one too.", "What a shell has below the lowest energy that is counted, as in the 2s bands of N, O and F, is left out, so its count can be short.", "Energies are from the valence-band top, and states are counted down to −12 eV. A shell may have gaps between its marks, so its centre is a mean and needn't be a level. Weight in a distant band can pull a mark far out, and the centre too.", "The shares of the highest filled and the lowest empty state are means over any states that are degenerate with them. Those within 0.3 eV can differ, since a flatter band nearby can outweigh that state.", "The rest of the states lies in shells that aren't named, such as most elements' outer s, or in no orbital, as between the atoms. Most metals' empty p shells aren't projected on, so their neighbours' counts and shares take in part of that weight.", "The d shell of Er is wide enough to take in part of the neighbours' states, so its weight in the filled states can be too high.", "The remaining notes are on the crystal's structure and ground state.", "Er is calculated as trivalent, with its 4f electrons held in the core, so their moment and levels are left out. Its PAW file is pslibrary's, regenerated with an added f projector that was set by agreement with VASP.", "The gap in r²SCAN is usually too narrow, but the 4f levels that are left out, above all Pr's and Tb's, can really lie inside a wide gap, and make the real one narrower still."], "values": {"filled_shells": {"Er 5d": {"electrons_per_atom": 1.1, "centre_eV": -2.85, "lower_mark_eV": -4.3, "upper_mark_eV": -0.9}, "Mo 4d": {"electrons_per_atom": 3.4, "centre_eV": -3.61, "lower_mark_eV": -4.3, "upper_mark_eV": -2.7}, "O 2p": {"electrons_per_atom": 4.8, "centre_eV": -1.87, "lower_mark_eV": -4.0, "upper_mark_eV": -0.4}}, "shares_within_0.3_eV_of_the_valence_band_top_percent": {"O 2p": 97, "Mo 4d": 1, "the rest": 2}, "shares_within_0.3_eV_of_the_conduction_band_bottom_percent": {"Mo 4d": 56, "O 2p": 33, "Er 5d": 3, "the rest": 8}, "shares_of_the_highest_filled_state_percent": {"O 2p": 98, "the rest": 2}, "shares_of_the_lowest_empty_state_percent": {"Mo 4d": 56, "O 2p": 29, "Er 5d": 3, "the rest": 12}}, "structure": {"origin_choice": 2, "cell": {"a": 11.342, "c": 11.294}, "sites": [["Na", "4a", 0, 0.25, 0.125], ["Na", "16f", 0.12, 0.0455, 0.8444], ["Er", "4b", 0, 0.25, 0.625], ["Mo", "16f", 0.0927, 0.0678, 0.364], ["O", "16f", 0.0309, 0.3977, 0.2755], ["O", "16f", 0.061, 0.3621, 0.7875], ["O", "16f", 0.0817, 0.428, 0.5607], ["O", "16f", 0.1802, 0.4654, 0.9791]], "relaxed_in": "r²SCAN", "starting_structure": "a calculated one from the Materials Project"}, "ground_state": {"method": "r²SCAN", "program": "our DFT code", "energy_above_hull_meV_per_atom": 0, "magnetic_order_without_4f_moments": "none"}, "run_times": {"this_property": ["Our DFT code, r²SCAN single point with density of states (52 atoms, 3×3×3 k-mesh, 7×7×7 k-mesh for the density of states): 2.1 min on 16 vCPUs (AMD EPYC)."]}}